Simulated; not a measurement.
{"material": "amorphous SiO₂/largely crystalline HfO₂ with an oxide layer of 75% Sr and 25% B", "family": "dipole layers between amorphous silica and largely crystalline hafnia", "design": {"dopant": "B", "codopant": "Sr", "share": 75}, "added_cations_1e14_per_cm2": {"B": 1.81, "Sr": 5.44}, "method": "Learned potentials made this structure. NEP89 quenched the two films, and PET-MAD relaxed them, and then, with every mass set to 25 u, melted the middle of the stack at 5000 K, held it at 3200 K for 4.5 ps, cooled it to 1400 K in 9 ps and then to 100 K, and relaxed it. r²SCAN at 500 eV (PAW, Γ point, dipole correction) then relaxed it for up to 12 steps, towards 0.12 eV/Å. Atoms tagged 0 stayed where the potentials put them, and those tagged 2 moved as one body. The undoped stacks' and crystalline oxides' values were calculated beforehand in the DFT code, with the same PAW files. A threshold shift is the vacuum step of a blank, which is the same stack with a layer of HfO₂, less this stack's.", "check_against_measurements": "This method missed its check: for six elements, differences between mean shifts were 0.32 V off, where 0.25 was allowed and predicting no change gives 0.44. That supports a large change's direction, and not its size. The other quantities are unchecked. No measured shift was compared for B. Measured with Sr alone, in other stacks: the most negative of five caps of unknown dose (Kirsch et al., Applied Physics Letters, 2008), whose shifts were 0.25 to 0.6 V in size (Sivasubramani et al., VLSI Symposium 2007).", "limits": "There is no silicon channel, gate metal or fixed charge, and the layer was put at the interface by hand. The potentials have no explicit long-range electrostatics. PET-MAD's energies favour large dipoles more than r²SCAN's do, so it probably exaggerates differences between layers. The slab's free faces can set its gap. The melt's height is fixed by an assumed volume for each oxide, which the added thickness mostly repeats.", "note": "This is one small glass. Its step scatters from glass to glass by 0.6 to 1.2 V, depending on the layer, so only the mean of many is a prediction. A state's shares are as the DFT code divides it among the atoms, and another division would give other shares.", "zero_of_the_shifts": "The blank only adds HfO₂ to HfO₂, which should shift nothing, yet its vacuum step lies 0.26 ± 0.05 V from that of the stack with no layer, for an unknown cause. So the zero of these shifts is unsure by about that much, and those from the blank were mostly more negative than the measured ones.", "threshold_shift_of_all_cells_V": {"mean": -0.932, "standard_error": 0.089, "cells": 127, "mean_from_the_stack_with_no_layer": -0.661}, "r2SCAN": {"vacuum_step_hafnia_less_silica_eV": 0.128, "slab_gap_eV": 3.778, "highest_filled_state_shares": {"O": 0.95, "Si": 0.0, "Hf": 0.05, "Sr": 0.0, "B": 0.0}, "lowest_empty_state_shares": {"O": 0.62, "Si": 0.12, "Hf": 0.06, "Sr": 0.19, "B": 0.01}, "threshold_shift_V": -1.803, "largest_force_left_eV_per_angstrom": 0.091, "dopants": {"B": {"effective_coordination_number": 2.97, "oxygen_bond_angstrom": 1.38, "share_of_its_oxygens_on_Si": 0.0, "share_of_its_oxygens_on_Hf": 1.0}, "Sr": {"effective_coordination_number": 5.08, "oxygen_bond_angstrom": 2.521, "share_of_its_oxygens_on_Si": 0.46, "share_of_its_oxygens_on_Hf": 0.79}}, "Si_O_Si_bridges": 43, "oxygens_on_one_Si": 10, "O_O_bonds": 0}, "structure_from_the_learned_potentials": {"cell_angstrom": [10.5, 10.5, 29.0], "elements": "O O O Si O O O Si Si Si O O O O Si O O O O O O O O O O Si Si O O O Si Si O Si O O Si O O O Si Si Si O Si O O Si O O O O O O O O Si O Si O O Si Si O Si O Si Si O Si O O O Hf O O Hf O O Hf O O O Hf O O Hf Hf Hf O O Hf Hf O O O Hf Hf O O O O O O O Hf O Hf Hf Hf O O O O O O O Hf O O Hf O O Hf O Hf O O O Hf Hf O Hf O O O O O O O O Hf Hf O O Sr Sr O O O O Sr O Sr B Sr O O O B Sr", "tags": "10011101101011011000001010011010111000100000101001110010001011000011011122122111111212222111221121222212211112121222111122112111111121211222212111111111111111111", "positions_angstrom": [[8.692, 9.345, 11.814], [8.244, 7.063, 5.114], [1.873, 1.411, 6.933], [2.605, 3.829, 13.442], [2.824, 5.17, 12.465], [2.453, 6.258, 10.106], [1.326, 9.439, 7.202], [6.64, 5.92, 10.704], [9.73, 2.752, 9.507], [7.905, 9.722, 8.41], [6.786, 2.223, 12.346], [9.821, 8.393, 6.392], [7.14, 7.321, 11.29], [3.859, 2.861, 13.654], [4.308, 3.884, 6.323], [2.221, 0.808, 11.546], [5.83, 2.951, 9.96], [9.495, 9.501, 8.739], [7.973, 9.884, 5.199], [5.726, 4.216, 5.599], [7.394, 2.097, 5.466], [3.8, 10.243, 7.428], [10.308, 0.771, 12.514], [7.485, 3.846, 7.516], [7.216, 5.785, 9.189], [7.238, 3.66, 5.903], [0.405, 1.994, 6.683], [0.433, 2.423, 10.502], [6.792, 7.682, 17.522], [1.698, 5.361, 7.669], [2.338, 8.745, 16.483], [2.68, 9.256, 8.05], [3.452, 3.84, 10.391], [2.271, 9.666, 11.224], [8.326, 2.29, 10.183], [7.784, 0.582, 7.529], [1.443, 4.853, 6.139], [3.001, 4.612, 5.628], [1.98, 4.454, 14.81], [8.394, 4.509, 5.124], [8.338, 4.94, 8.374], [3.43, 1.327, 7.323], [1.965, 6.646, 8.608], [0.536, 7.417, 8.666], [7.208, 8.959, 11.342], [4.382, 4.26, 7.926], [9.492, 4.348, 9.334], [0.031, 8.687, 7.795], [7.431, 8.528, 7.371], [2.542, 9.606, 9.629], [3.491, 8.218, 17.535], [6.068, 9.459, 12.367], [0.649, 3.451, 6.046], [0.347, 5.81, 5.336], [7.062, 9.611, 9.805], [4.195, 2.248, 6.236], [9.213, 5.822, 5.651], [9.158, 5.789, 7.278], [7.104, 2.996, 11.008], [9.852, 1.128, 5.802], [4.687, 6.692, 13.973], [0.921, 1.751, 11.876], [8.248, 0.815, 5.975], [3.086, 7.684, 7.99], [8.273, 8.459, 5.956], [10.147, 2.132, 8.078], [3.468, 5.353, 10.986], [4.43, 3.301, 9.229], [3.798, 1.894, 8.795], [10.124, 9.625, 12.48], [0.81, 9.03, 11.5], [5.006, 5.868, 10.831], [9.191, 1.096, 21.61], [5.267, 9.933, 22.311], [10.13, 4.712, 17.482], [3.993, 2.79, 23.508], [5.466, 6.254, 21.998], [10.326, 5.746, 19.951], [5.269, 2.812, 19.785], [3.691, 4.32, 19.366], [2.751, 10.221, 19.249], [0.204, 2.531, 19.861], [0.008, 10.318, 19.646], [2.887, 7.816, 23.255], [9.489, 7.943, 21.132], [1.099, 4.466, 21.815], [5.36, 2.72, 21.968], [7.821, 1.054, 23.146], [0.429, 6.462, 21.798], [9.574, 2.464, 15.035], [6.99, 4.959, 16.195], [8.686, 0.756, 19.079], [2.647, 4.469, 23.118], [3.448, 9.771, 23.703], [8.992, 3.909, 21.358], [7.154, 6.943, 20.955], [0.028, 2.664, 22.075], [4.366, 0.887, 19.47], [6.066, 8.202, 22.8], [6.915, 6.041, 23.495], [3.853, 4.373, 21.472], [6.381, 4.439, 21.591], [2.236, 5.08, 18.284], [8.781, 9.574, 23.108], [1.192, 8.411, 22.345], [0.907, 6.517, 18.365], [7.508, 0.283, 17.352], [4.699, 8.52, 13.83], [9.448, 4.032, 19.379], [8.042, 7.675, 22.67], [1.538, 10.089, 16.857], [9.189, 2.723, 23.628], [3.44, 9.145, 12.172], [1.516, 2.799, 23.68], [1.617, 6.225, 23.559], [1.171, 0.807, 22.14], [5.166, 0.813, 17.603], [7.98, 7.674, 19.288], [9.513, 7.378, 18.0], [4.539, 6.278, 19.618], [10.278, 9.904, 21.547], [3.92, 7.843, 21.597], [2.904, 2.307, 18.994], [6.62, 3.809, 17.893], [6.204, 0.11, 23.886], [8.608, 6.132, 16.568], [9.917, 1.206, 17.648], [1.349, 2.957, 12.834], [5.881, 8.714, 15.512], [3.656, 8.199, 19.559], [0.332, 3.643, 15.853], [1.784, 7.452, 19.87], [7.953, 4.367, 22.993], [6.555, 2.29, 16.424], [6.484, 0.992, 21.581], [1.327, 7.426, 16.487], [9.674, 5.394, 15.043], [6.714, 2.806, 23.476], [9.345, 6.099, 23.006], [3.87, 0.994, 21.632], [4.072, 6.082, 23.517], [1.294, 1.063, 18.418], [2.746, 1.19, 23.279], [7.923, 2.658, 18.979], [8.143, 7.92, 15.625], [9.57, 10.494, 15.69], [7.655, 3.565, 14.282], [7.817, 5.301, 18.61], [3.018, 8.799, 14.992], [1.536, 2.352, 16.741], [7.906, 9.541, 19.731], [3.798, 2.421, 16.171], [4.709, 4.229, 17.591], [1.042, 6.904, 14.116], [6.947, 8.225, 16.217], [4.742, 6.4, 16.451], [10.327, 8.994, 13.909], [7.284, 4.594, 11.458], [5.101, 9.579, 20.164], [6.439, 1.063, 17.11], [4.705, 1.132, 11.984]]}, "structure_after_r2SCAN": {"cell_angstrom": [10.5, 10.5, 29.0], "elements": "O O O Si O O O Si Si Si O O O O Si O O O O O O O O O O Si Si O O O Si Si O Si O O Si O O O Si Si Si O Si O O Si O O O O O O O O Si O Si O O Si Si O Si O Si Si O Si O O O Hf O O Hf O O Hf O O O Hf O O Hf Hf Hf O O Hf Hf O O O Hf Hf O O O O O O O Hf O Hf Hf Hf O O O O O O O Hf O O Hf O O Hf O Hf O O O Hf Hf O Hf O O O O O O O O Hf Hf O O Sr Sr O O O O Sr O Sr B Sr O O O B Sr", "tags": "10011101101011011000001010011010111000100000101001110010001011000011011122122111111212222111221121222212211112121222111122112111111121211222212111111111111111111", "positions_angstrom": [[8.751, 9.4, 11.774], [8.244, 7.063, 5.114], [1.873, 1.411, 6.933], [2.644, 3.957, 13.417], [2.9, 5.272, 12.434], [2.466, 6.254, 10.084], [1.326, 9.439, 7.202], [6.671, 5.977, 10.672], [9.752, 2.771, 9.508], [7.905, 9.722, 8.41], [6.799, 2.3, 12.36], [9.821, 8.393, 6.392], [7.18, 7.37, 11.273], [3.906, 3.005, 13.654], [4.308, 3.884, 6.323], [2.274, 0.882, 11.524], [5.871, 2.958, 9.926], [9.495, 9.501, 8.739], [7.973, 9.884, 5.199], [5.726, 4.216, 5.599], [7.394, 2.097, 5.466], [3.8, 10.243, 7.428], [10.346, 0.871, 12.47], [7.485, 3.846, 7.516], [7.239, 5.832, 9.157], [7.238, 3.66, 5.903], [0.405, 1.994, 6.683], [0.49, 2.492, 10.468], [6.888, 7.997, 17.427], [1.698, 5.361, 7.669], [2.425, 9.056, 16.392], [2.68, 9.256, 8.05], [3.51, 3.862, 10.401], [2.317, 9.744, 11.2], [8.359, 2.312, 10.204], [7.784, 0.582, 7.529], [1.443, 4.853, 6.139], [3.001, 4.612, 5.628], [2.01, 4.634, 14.742], [8.394, 4.509, 5.124], [8.338, 4.94, 8.374], [3.43, 1.327, 7.323], [1.965, 6.646, 8.608], [0.536, 7.417, 8.666], [7.259, 9.011, 11.335], [4.382, 4.26, 7.926], [9.497, 4.362, 9.327], [0.031, 8.687, 7.795], [7.431, 8.528, 7.371], [2.54, 9.65, 9.604], [3.584, 8.59, 17.456], [6.137, 9.547, 12.35], [0.649, 3.451, 6.046], [0.347, 5.81, 5.336], [7.073, 9.637, 9.797], [4.195, 2.248, 6.236], [9.213, 5.822, 5.651], [9.158, 5.789, 7.278], [7.124, 3.029, 11.004], [9.852, 1.128, 5.802], [4.762, 6.821, 13.98], [0.981, 1.838, 11.852], [8.248, 0.815, 5.975], [3.086, 7.684, 7.99], [8.273, 8.459, 5.956], [10.147, 2.132, 8.078], [3.519, 5.392, 10.954], [4.453, 3.292, 9.229], [3.798, 1.894, 8.795], [10.172, 9.72, 12.452], [0.854, 9.117, 11.474], [5.04, 5.932, 10.761], [9.22, 1.46, 21.53], [5.296, 10.297, 22.231], [10.148, 5.025, 17.405], [4.022, 3.154, 23.429], [5.495, 6.618, 21.918], [10.342, 6.111, 19.869], [5.319, 3.173, 19.688], [3.721, 4.671, 19.294], [2.799, 10.561, 19.164], [0.216, 2.868, 19.752], [0.056, 10.667, 19.57], [2.916, 8.18, 23.175], [9.515, 8.308, 21.039], [1.128, 4.83, 21.736], [5.389, 3.084, 21.888], [7.85, 1.418, 23.067], [0.458, 6.827, 21.718], [9.575, 2.76, 14.938], [7.061, 5.27, 16.129], [8.742, 1.088, 18.954], [2.676, 4.833, 23.038], [3.477, 10.135, 23.624], [9.02, 4.271, 21.276], [7.175, 7.315, 20.87], [0.057, 3.029, 21.995], [4.405, 1.242, 19.404], [6.095, 8.566, 22.72], [6.944, 6.405, 23.416], [3.882, 4.738, 21.393], [6.41, 4.803, 21.512], [2.259, 5.396, 18.21], [8.81, 9.939, 23.029], [1.221, 8.775, 22.266], [0.954, 6.854, 18.298], [7.55, 0.625, 17.203], [4.767, 8.64, 13.785], [9.473, 4.381, 19.312], [8.071, 8.039, 22.59], [1.652, 10.423, 16.725], [9.218, 3.088, 23.548], [3.508, 9.209, 12.099], [1.545, 3.163, 23.601], [1.646, 6.589, 23.48], [1.2, 1.172, 22.06], [5.212, 1.134, 17.541], [8.082, 7.987, 19.226], [9.583, 7.705, 17.882], [4.563, 6.634, 19.5], [10.307, 10.268, 21.467], [3.949, 8.208, 21.517], [2.944, 2.652, 18.899], [6.66, 4.134, 17.839], [6.233, 0.475, 23.806], [8.673, 6.451, 16.476], [9.978, 1.462, 17.522], [1.425, 3.053, 12.786], [5.933, 8.984, 15.42], [3.698, 8.567, 19.488], [0.324, 3.924, 15.791], [1.822, 7.816, 19.773], [7.982, 4.731, 22.914], [6.539, 2.631, 16.332], [6.513, 1.356, 21.502], [1.424, 7.736, 16.424], [9.764, 5.707, 14.963], [6.743, 3.17, 23.397], [9.374, 6.464, 22.926], [3.899, 1.358, 21.553], [4.101, 6.446, 23.438], [1.347, 1.377, 18.337], [2.775, 1.554, 23.199], [7.979, 2.982, 18.862], [8.207, 8.241, 15.511], [9.629, 10.76, 15.577], [7.602, 3.8, 14.259], [7.846, 5.641, 18.546], [3.094, 9.033, 14.89], [1.544, 2.659, 16.665], [7.965, 9.87, 19.581], [3.813, 2.76, 16.181], [4.748, 4.571, 17.528], [1.175, 7.1, 14.096], [7.022, 8.528, 16.125], [4.825, 6.738, 16.505], [10.401, 9.137, 13.889], [7.298, 4.641, 11.412], [5.14, 9.942, 20.089], [6.466, 1.394, 17.008], [4.726, 1.217, 12.136]]}, "run_times": ["melt and quench of 2 cells with the learned potential PET-MAD, 64 runs (161 atoms): 2,542 to 6,473 s each on 4 vCPUs (AMD EPYC, Intel Xeon).", "r²SCAN relaxation, 127 runs (161 atoms): 115 to 875 s each on 16 vCPUs (AMD EPYC, Intel Xeon).", "HSE06 single point, 4 runs (161 atoms): 391 to 465 s each on 16 vCPUs (AMD EPYC)."]}